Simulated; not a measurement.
{"formula": "Ba2Pd3In6", "space_group": "P-62m", "property": "orbital make-up of the electronic states", "method": {"name": "r²SCAN, with Löwdin's projections of the states", "program": "our DFT code", "known_error": "In our tests on 61 crystals, our DFT code and VASP agreed within 0.05 eV on a centre and 1 point on a share nine times in ten, but another choice of orbitals often changes a share by 10 to 60% of itself, and typically moves a centre by 0.1 eV, or by 0.3 for an early metal's d and 0.7 for a metal's p."}, "notes": ["Our DFT code projects the states on free atoms' orbitals, made orthogonal by Löwdin's method, and our own script averages over energy, so counts and shares are approximate.", "A shell's centre is the mean energy of the middle 80% of its filled states, over all its element's atoms, and its marks are the means around their 10% and 90% points. Its count includes its share of the bonds, so a formally empty shell has one too.", "Energies are from the Fermi level, and states are counted down to −12 eV, or −17 for Ba 5p, In 5s and In 5p. A shell may have gaps between its marks, so its centre is a mean and needn't be a level. Weight in a distant band can pull a mark far out, and the centre too.", "Densities of states are of both spins, and are converged to about 5%, except beside narrow peaks and in dips. Those at the Fermi level are averaged over about 0.1 eV, so beside a steep edge they take in its tail.", "The rest of the states lies in shells that aren't named, such as most elements' outer s, or in no orbital, as between the atoms. Most metals' empty p shells aren't projected on, so their neighbours' counts and shares take in part of that weight.", "The empty d shell of Ba is projected on for the shares, and not for the counts.", "The d shell of Ba is wide enough to take in part of the neighbours' states, so its weight at the Fermi level can be too high.", "These states are calculated without spin–orbit coupling, which would split Ba 5p and In 5p."], "values": {"filled_shells": {"Ba 5p": {"electrons_per_atom": 5.9, "centre_eV": -13.7, "lower_mark_eV": -13.8, "upper_mark_eV": -13.2}, "Pd 4d": {"electrons_per_atom": 9.5, "centre_eV": -2.85, "lower_mark_eV": -3.8, "upper_mark_eV": -1.9}, "In 5s": {"electrons_per_atom": 1.3, "centre_eV": -5.25, "lower_mark_eV": -8.1, "upper_mark_eV": -1.4}, "In 5p": {"electrons_per_atom": 2.1, "centre_eV": -2.68, "lower_mark_eV": -7.2, "upper_mark_eV": -0.4}}, "states_at_the_fermi_level_per_eV_per_atom": 0.45, "mean_states_per_eV_per_atom_in_ranges_from_the_fermi_level": {"−1.5 to 0 eV": 0.49, "−0.3 to 0 eV": 0.41, "0 to 0.3 eV": 0.5, "0 to 1.5 eV": 0.46}, "shares_at_the_fermi_level_percent": {"In 5p": 59, "Ba 5d": 17, "Pd 4d": 11, "In 5s": 6, "the rest": 7}, "states_at_the_fermi_level_per_eV_per_atom_of_its_element": {"Ba 5d": 0.42, "Pd 4d": 0.17, "In 5s": 0.052, "In 5p": 0.48}}, "structure": {"cell": {"a": 8.419, "c": 4.698}, "sites": [["Ba", "2c", "1/3", "2/3", 0], ["Pd", "3g", 0.3665, 0, 0.5], ["In", "3f", 0.202, 0, 0], ["In", "3g", 0.6987, 0, 0.5]], "relaxed_in": "r²SCAN", "starting_structure": "a calculated one from the Alexandria database"}, "ground_state": {"method": "r²SCAN", "program": "our DFT code", "energy_above_hull_meV_per_atom": 63, "magnetic_order": "none"}, "notes_on_the_results": {"notes": ["Within 1.5 eV of the Fermi level the density of states, per eV and atom and averaged over about 0.1 eV, is highest (0.64) at −0.65 eV. Within 1.5 eV of the Fermi level it is lowest (0.29) at the upper end of that range."]}, "run_times": {"this_property": ["Our DFT code, r²SCAN single point with density of states, 2 runs (11 atoms, 200 k-points, 1,134-point k-mesh for the density of states): 38 to 45 s each on 16 vCPUs (AMD EPYC).", "Of these, the runs added for the analysis of the shells (methods run: r²SCAN) used 12 vCPU-minutes.", "Of these, the runs added for the analysis of the Fermi level (methods run: r²SCAN) used 10 vCPU-minutes.", "A calculation may also rest on runs that weren't added for it."]}}